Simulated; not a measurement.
{"material": "ZnO with Cd on 25% of the cation sites, as a (0001) film at -3% biaxial strain", "wanted": "its permittivity, stiffness and piezoelectric constants", "series": ["ZnO with 12 X on cation sites, in a cell of 48 formula units, as a film at -3% strain: the element X changes", "ZnO with n Cd on cation sites, in a cell of 48 formula units, as a film at -3% strain: the number n changes", "ZnO with 12 Cd on cation sites, in a cell of 48 formula units, as a film: the strain changes"], "method": "Plane-wave PAW DFT in our DFT code, at 0 K, in a neutral periodic cell of 48 formula units, Zn36Cd12O48, with a smooth cutoff centred at 570 eV (510 in HSE06). Structures were searched with the learned potential PET-MAD, and relaxed on the forces of r²SCAN+rVV10. The cations are in one fixed quasi-random arrangement. The film is a bulk cell with no surfaces, whose plane is held at this strain from the same composition's stress-free wurtzite phase (positive is tensile). Its height is free. Values in r²SCAN, PBEsol and LDA are each relaxed again in that functional, on its own lattice. Gaps are between the last filled and the first empty level on four k-points that include Γ, after a search for lower electronic states, and HSE06's are on the r²SCAN+rVV10 structures. Optical permittivities and Born charges are by perturbation theory, on k-points that our DFT code refines. The ions' harmonic response, the stiffness and the Berry phases are by finite differences on a shifted 2×2×2 k-mesh.", "definitions": "Permittivities are relative and at fixed strain, stiffnesses are at fixed field, and piezoelectric constants are the proper ones. All are those of one domain, with no part from moving walls, hopping defects or a change of phase. Axis 3 is c, from a cation to the anion that it bonds along c, and the tensors are averaged about it. d33f = e33/C33 and e31f = e31 − e33·C13/C33 are a clamped film's, kt² = e33²/(e33² + ε₀·ε33·C33), and the sound speed is the longitudinal one at open circuit. Stiffnesses are the slopes of the stress in the strained state, and C13 is that of σ3. The effective polar frequency is that at which one vibration with all the Born charges' strength would give the ions' part of the permittivity. The shifts are means along axis 3, for a field or a strain along it, and linearity is tested only there. Coordinations are Hoppe's effective ones.", "known_errors": ["Mean errors of r²SCAN+rVV10 against measurements at room temperature, with marks that were set beforehand: undoped wurtzites' stiffness, 5% on 15 values (mark 10%); undoped wurtzites' piezoelectric constants, 17% on 6 values (mark 20%); undoped wurtzites' static permittivity, 8% on 5 values (mark 15%); d33 in wurtzite alloys other than AlScN, 57% on 4 values (mark 30%), which misses; their gain in d33, 37% on 6 changes with doping (mark 50%); wurtzites' optical permittivity, 12% on 11 values (mark 10%) and 37% on 5 changes with doping (mark 50%), which misses.", "For ZnO and its alloys alone, the sizes were off by these amounts: static permittivity +12 to +18% (2 values); constants e +9 to +43% (3 values); constants d +71 to +122% (2 values); stiffness −19 to +14% (5 values); optical permittivity +13 to +20% (7 values).", "Most alloys' measured values are films' or resonators', and laboratories differ by up to about half, so that error may not all be the method's. Strained films, GaN's piezoelectric constants and hosts other than AlN, GaN and ZnO weren't checked against measurements.", "Against denser k-meshes, in three alloys, the semilocal permittivities, stiffnesses and e33 moved by 0.2% at most, and the shears' e by under 2%.", "In 8 polar cells VASP, along our DFT code's patterns of shifts, differed on average by 12.6% in the ions' part of ε33, 1.2% in e33 and 0.3% in C33.", "In 12 nitride alloys, the standard deviation between two or three quasi-random arrangements was 0 to 8% in e33, 1 to 12% in d33f and 0 to 5% in ε33."], "phases": {"wurtzite": {"static_permittivity_33": {"r²SCAN+rVV10": 10.02, "r²SCAN": 10.1}, "static_permittivity_11": {"r²SCAN+rVV10": 9.5, "r²SCAN": 9.46}, "optical_permittivity_33": {"r²SCAN+rVV10": 5.28, "r²SCAN": 5.18}, "optical_permittivity_11": {"r²SCAN+rVV10": 5.07, "r²SCAN": 4.96}, "e33_C_per_m2": {"r²SCAN+rVV10": 1.08, "r²SCAN": 1.01}, "e31_C_per_m2": {"r²SCAN+rVV10": -0.86, "r²SCAN": -0.85}, "e15_C_per_m2": {"r²SCAN+rVV10": -0.69, "r²SCAN": -0.66}, "d33f_pm_per_V": {"r²SCAN+rVV10": 4.37, "r²SCAN": 4.18}, "e31f_C_per_m2": {"r²SCAN+rVV10": -1.41, "r²SCAN": -1.35}, "thickness_coupling_kt2_percent": {"r²SCAN+rVV10": 5.0, "r²SCAN": 4.5}, "C33_GPa": {"r²SCAN+rVV10": 246, "r²SCAN": 243}, "C11_GPa": {"r²SCAN+rVV10": 185, "r²SCAN": 185}, "C12_GPa": {"r²SCAN+rVV10": 129, "r²SCAN": 126}, "C13_GPa": {"r²SCAN+rVV10": 126, "r²SCAN": 120}, "C44_GPa": {"r²SCAN+rVV10": 23, "r²SCAN": 25}, "sound_speed_along_c_km_per_s": {"r²SCAN+rVV10": 6.42, "r²SCAN": 6.39}, "gap_eV": {"r²SCAN+rVV10": 0.7, "r²SCAN": 0.75, "PBEsol": 0.25, "LDA": 0.3, "HSE06": 1.94}, "lattice_constants_A": {"r²SCAN+rVV10": [3.22, 5.486], "r²SCAN": [3.23, 5.499], "PBEsol": [3.221, 5.501], "LDA": [3.18, 5.44]}, "no_value": {"PBEsol": "Its gap is under 0.3 eV, so no response was calculated.", "LDA": "Its gap is under 0.3 eV, so no response was calculated."}, "what_explains_them_in_r²SCAN+rVV10": {"c_over_a": 1.704, "mean_u": 0.3651, "least_and_most_buckling_of_a_column_A": [0.57, 0.81], "volume_per_cation_site_A3": 24.63, "density_g_per_cm3": 6.279, "by_element": {"Zn": {"coordination": 4.0, "bond_A": 1.956, "bader_charge_e": 1.28, "born_charge_11_33_e": [2.1, 2.23], "shift_against_O_pm_per_MV_per_cm": 0.27, "shift_against_O_pm_per_percent_of_strain": 0.99}, "Cd": {"coordination": 4.0, "bond_A": 2.16, "bader_charge_e": 1.21, "born_charge_11_33_e": [2.19, 2.34], "shift_against_O_pm_per_MV_per_cm": 0.33, "shift_against_O_pm_per_percent_of_strain": 1.9}, "O": {"coordination": 3.8, "bond_A": 1.987, "bader_charge_e": -1.27, "born_charge_11_33_e": [-2.12, -2.26]}}, "mean_stress_in_the_plane_GPa": -5.4, "effective_polar_frequency_11_33_per_cm": [393, 405], "ions'_part_of_the_permittivity_33": {"linear": 4.74, "between fields of ±1 MV/cm": 4.73}, "with_the_ions_clamped": {"e33_C_per_m2": -0.72, "C33_GPa": 331}, "ions'_part_of_e33_C_per_m2": {"linear": 1.8, "between strains of ±0.5%": 1.81}}}}, "changes": {"from": "ZnO with Cd on 25% of the cation sites, as a (0001) film at 0% biaxial strain", "the wurtzite phase's static permittivity along c": {"r²SCAN+rVV10": -0.55, "r²SCAN": -0.57, "methods_agree_on_the_sign": "yes"}, "the wurtzite phase's e33, in C/m²": {"r²SCAN+rVV10": -0.38, "r²SCAN": -0.38, "methods_agree_on_the_sign": "yes"}, "the wurtzite phase's d33 with its plane clamped, in pm/V": {"r²SCAN+rVV10": -3.52, "r²SCAN": -3.38, "methods_agree_on_the_sign": "yes"}, "the wurtzite phase's thickness coupling kt², in %": {"r²SCAN+rVV10": -5.9, "r²SCAN": -5.5, "methods_agree_on_the_sign": "yes"}, "the wurtzite phase's C33, in GPa": {"r²SCAN+rVV10": 62, "r²SCAN": 59, "methods_agree_on_the_sign": "yes"}}, "r²SCAN+rVV10_structure_of_the_wurtzite_phase": {"cell_A": [[9.66, 0.0, 0.0], [0.0, 11.154, 0.0], [0.0, 0.0, 10.972]], "fractional_positions": {"Zn": "0.9983 0.0051 0.9955; 0.1576 0.2523 0.0037; 0.9968 0.1638 0.2472; 0.1607 0.4146 0.2441; 0.9922 0.0040 0.4993; 0.1524 0.2541 0.4962; 0.9950 0.1671 0.7500; 0.1546 0.4129 0.7554; 0.9964 0.4973 0.9945; 0.9986 0.6678 0.2533; 0.1583 0.9240 0.2554; 0.9961 0.5016 0.5047; 0.1558 0.7532 0.4968; 0.9924 0.6645 0.7424; 0.1559 0.9176 0.7431; 0.3249 0.1757 0.2564; 0.5042 0.4141 0.2508; 0.5077 0.2501 0.4880; 0.3281 0.4933 0.0044; 0.5057 0.7451 0.9920; 0.5032 0.9229 0.2557; 0.5067 0.7516 0.5063; 0.5084 0.9154 0.7433; 0.8353 0.2500 0.9927; 0.6752 0.1627 0.2596; 0.6756 0.9970 0.4983; 0.8352 0.2482 0.5047; 0.6733 0.1610 0.7383; 0.8375 0.4150 0.7497; 0.6724 0.5046 0.9949; 0.8367 0.7490 0.9930; 0.8432 0.9170 0.2501; 0.6722 0.5014 0.5069; 0.8357 0.7517 0.5010; 0.6764 0.6701 0.7500; 0.8385 0.9164 0.7445", "Cd": "0.1517 0.7500 0.0043; 0.3333 0.9935 0.0127; 0.5113 0.2504 0.0160; 0.3340 0.0026 0.4941; 0.3277 0.1663 0.7495; 0.5072 0.4104 0.7521; 0.3397 0.6660 0.2511; 0.3283 0.4937 0.4965; 0.3278 0.6731 0.7531; 0.6736 0.9952 0.0037; 0.8382 0.4133 0.2533; 0.6704 0.6737 0.2512", "O": "0.0006 0.0030 0.1756; 0.1596 0.2488 0.1832; 0.9939 0.1656 0.4269; 0.1432 0.4136 0.4210; 0.9964 0.0067 0.6775; 0.1471 0.2558 0.6744; 0.9999 0.1687 0.9292; 0.1627 0.4151 0.9350; 0.0114 0.5108 0.1723; 0.1561 0.7607 0.1990; 0.9948 0.6630 0.4321; 0.1471 0.9156 0.4319; 0.9987 0.4997 0.6827; 0.1458 0.7561 0.6753; 0.9845 0.6540 0.9191; 0.1540 0.9245 0.9196; 0.3313 0.0056 0.2114; 0.5041 0.2431 0.2114; 0.3271 0.1886 0.4349; 0.5191 0.4162 0.4292; 0.3329 0.9815 0.6898; 0.5131 0.2371 0.6649; 0.3229 0.1755 0.9447; 0.5013 0.4293 0.9454; 0.3336 0.4825 0.1847; 0.5016 0.7717 0.1677; 0.3329 0.6833 0.4491; 0.5179 0.9104 0.4319; 0.3170 0.4896 0.6912; 0.5159 0.7509 0.6825; 0.3389 0.6587 0.9507; 0.5011 0.9046 0.9195; 0.6731 0.9990 0.1995; 0.8313 0.2355 0.1716; 0.6745 0.1627 0.4373; 0.8333 0.4137 0.4488; 0.6731 0.9961 0.6780; 0.8345 0.2519 0.6828; 0.6789 0.1695 0.9152; 0.8321 0.4145 0.9309; 0.6576 0.4961 0.1720; 0.8504 0.7588 0.1713; 0.6699 0.6657 0.4467; 0.8367 0.9131 0.4294; 0.6838 0.5081 0.6838; 0.8347 0.7541 0.6787; 0.6722 0.6677 0.9299; 0.8506 0.9089 0.9218"}}, "run_times": ["one phase's search with PET-MAD, and its r²SCAN+rVV10 relaxations in our DFT code, 2 runs (96 atoms): 112 to 155 s each on 4 vCPUs (AMD EPYC).", "one phase's r²SCAN+rVV10 relaxations in our DFT code as a clamped film, with starts and steps from PET-MAD (96 atoms): 172 s on 8 vCPUs (Intel Xeon).", "r²SCAN+rVV10 relaxations and responses to fields and strains, for 1 phase, in our DFT code (96 atoms): 116 s on one H100.", "the phases relaxed again in r²SCAN, in our DFT code, with steps from PET-MAD (96 atoms): 74 s on 8 vCPUs (AMD EPYC).", "r²SCAN relaxations and responses to fields and strains, for 1 phase, in our DFT code (96 atoms): 77 s on one H100.", "the phases relaxed again in PBEsol, in our DFT code, with steps from PET-MAD (96 atoms): 66 s on 8 vCPUs (AMD EPYC).", "PBEsol relaxations and responses to fields and strains, for 1 phase, in our DFT code (96 atoms): 79 s on 16 vCPUs (Intel Xeon).", "the phases relaxed again in LDA, in our DFT code, with steps from PET-MAD (96 atoms): 62 s on 8 vCPUs (AMD EPYC).", "LDA relaxations and responses to fields and strains, for 1 phase, in our DFT code (96 atoms): 51 s on 16 vCPUs (AMD EPYC 9755).", "HSE06 single points in our DFT code, with a search for lower electronic states (96 atoms): 31 s on one H100."]}